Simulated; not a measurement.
{"material": "amorphous Y₈₆La₈Al₆ oxide", "nominal_atomic_percent": {"Al": 2.4, "La": 3.2, "O": 60.0, "Y": 34.4}, "how_its_cells_were_made": "The learned potential PET-MAD-S 1.6 cooled 6 melts of about 100 atoms (starting temperature 3600 to 4100 K) at 79 to 760 K/ps, with its pressure corrected to DFT's, to 45% of their starting temperature, and then to 300 K in a few ps. VASP, in r²SCAN+rVV10 without spin, then relaxed each glass's atoms and volume at 0 K. Springs kept the hot anions from pairing. So fast a quench leaves more disorder than a real glass has, and the composition may really crystallise or unmix.", "remarks": ["Some of these results are doubtful; see the notes after them."], "cell": "Number 1 of 5. One cell's values scatter about the glass's.", "atoms_in_the_cell": {"Al": 2, "La": 3, "O": 60, "Y": 35}, "structure": {"method": "A learned potential's quench, last relaxed in r²SCAN+rVV10 by our DFT code.", "cubic_cell_side_angstrom": 11.419, "positions_angstrom": {"Al": [[2.0, 1.56, 8.87], [7.78, 3.49, 6.17]], "La": [[5.51, 5.59, 8.17], [1.92, 6.93, 1.78], [11.07, 7.2, 8.26]], "O": [[8.93, 10.71, 8.04], [0.36, 0.89, 9.14], [0.31, 8.6, 6.26], [3.66, 6.39, 5.93], [10.44, 3.43, 8.86], [3.8, 3.67, 10.98], [5.5, 1.19, 8.06], [8.05, 2.43, 7.62], [0.57, 3.07, 6.42], [3.31, 9.21, 8.3], [8.0, 9.48, 10.53], [3.31, 7.94, 3.17], [6.34, 7.4, 6.98], [9.12, 8.02, 7.17], [6.37, 1.26, 11.14], [0.03, 0.17, 6.18], [6.51, 3.47, 2.06], [10.37, 10.75, 3.24], [0.79, 6.1, 3.58], [4.36, 3.63, 7.76], [6.01, 10.02, 7.57], [7.29, 8.99, 1.91], [5.12, 11.07, 2.23], [6.49, 4.3, 10.0], [3.44, 0.9, 4.41], [1.36, 1.54, 0.78], [6.42, 6.27, 1.31], [7.8, 5.03, 7.04], [9.06, 6.41, 9.88], [6.01, 0.59, 5.15], [5.46, 9.15, 4.44], [3.28, 1.02, 9.98], [8.61, 0.11, 5.32], [3.06, 3.44, 5.3], [9.93, 0.88, 0.09], [3.54, 6.51, 0.25], [0.84, 4.36, 0.63], [2.66, 0.84, 7.36], [3.51, 5.01, 2.64], [2.74, 9.43, 5.56], [9.35, 2.97, 5.45], [0.63, 6.56, 10.39], [8.6, 8.78, 4.47], [0.39, 2.47, 3.62], [0.08, 9.35, 8.89], [6.37, 6.19, 4.07], [3.28, 6.19, 8.79], [2.19, 10.47, 1.9], [9.33, 3.8, 11.2], [10.65, 9.47, 0.65], [6.2, 3.37, 5.26], [7.66, 0.72, 2.47], [6.0, 7.49, 9.76], [3.9, 2.26, 1.91], [1.75, 3.29, 9.07], [0.69, 5.83, 6.45], [9.21, 6.71, 1.51], [9.23, 5.6, 4.43], [4.68, 10.02, 10.91], [9.2, 3.22, 2.55]], "Y": [[2.27, 5.01, 10.35], [3.92, 7.95, 10.08], [10.46, 5.65, 0.1], [4.55, 4.93, 4.58], [4.62, 8.58, 6.41], [4.52, 1.92, 6.23], [5.58, 1.7, 3.15], [2.27, 4.43, 7.14], [9.48, 8.76, 2.41], [3.4, 0.49, 0.73], [5.16, 2.59, 9.71], [9.58, 1.47, 3.8], [4.46, 10.93, 8.9], [1.73, 7.35, 5.18], [1.95, 3.2, 2.16], [1.44, 10.17, 7.34], [7.14, 10.48, 3.96], [11.25, 2.52, 10.73], [7.5, 8.73, 8.44], [10.39, 1.91, 7.36], [8.0, 5.07, 2.72], [7.61, 7.37, 11.33], [9.91, 9.86, 5.99], [11.04, 4.5, 4.82], [8.52, 4.3, 9.12], [7.98, 6.88, 5.62], [6.57, 10.68, 0.52], [10.07, 10.5, 10.04], [8.13, 2.28, 0.85], [1.53, 1.53, 5.24], [7.28, 0.42, 7.06], [0.16, 11.2, 1.53], [5.53, 7.69, 2.77], [3.52, 10.25, 3.66], [4.96, 4.62, 1.01]]}}, "density": {"method": "The volume that VASP's r²SCAN+rVV10 gave after the learned potential's quench.", "known_error": "It was 4% from the measured density (root mean square) in 45 oxide glasses and dense films.", "g_per_cm3": 5.07}, "thermal_conductivity": {"method": "Calculated by the harmonic theory of Allen and Feldman, in r²SCAN+rVV10 without spin, by our plane-wave PAW DFT code. That relaxed the cell's atoms again at its volume, to 0.003 eV/Å, and found its force constants by perturbation theory, at 500 eV and Γ. They were interpolated to 4×4×4 wavevectors, with the long-ranged forces of the Born charges. A mode's diffusivity sums its couplings to the others by the heat flux, and we gave that sum's delta function a Gaussian's standard deviation of 0.99 meV, which is four spacings of the lower half of the modes. The modes have Bose–Einstein statistics, and the structure is frozen at every temperature. Anharmonicity, the long free paths of sound waves, any electrons' heat and a film's interfaces are left out.", "known_error": "It usually reads low, and it failed its check on films. For about 55 bulk oxide glasses at room temperature, it gave a median 0.8 of the measured value, and 0.65 to 1.1 for eight in ten. About a quarter of those were measured as diffusivities, which we multiplied by our own heat capacities. For 19 oxide and nitride films the median was 0.8 too, but that range was 0.5 to 1.6, and it predicted the changes between one laboratory's films no better than assuming none. In–Zn and In–Ga–Zn oxides read 0.45 to 0.75, and no oxide of Hf or Zr could be checked. Other temperatures are nearly unchecked, and the cold values can be much lower still, as Si₃N₄'s was at 100 K.", "at_300_k_w_per_m_k": 0.879, "along_x_y_and_z_at_300_k_w_per_m_k": [0.891, 0.868, 0.88], "by_temperature_w_per_m_k": {"100 K": 0.477, "150 K": 0.648, "200 K": 0.759, "250 K": 0.831, "300 K": 0.879, "400 K": 0.936, "500 K": 0.965, "600 K": 0.982}}, "dielectric_response": {"method": "Perturbation theory in r²SCAN+rVV10 by our DFT code, on a shifted 2×2×2 mesh, with the ions' part from the harmonic modes at Γ. One soft mode can dominate that part in a cell.", "known_error": "These weren't themselves checked against measurements. In 356 oxide cells both constants were a median 2% above those of a method in VASP, whose static constant erred by about 25% against measured oxides. That one was 1.6 to 1.8 times too high for five of nine films with much La or Zr, and only 0.4 to 0.6 of the four highest measured constants, those of Nb₂O₅, SrTa₂O₆, LaLuO₃ and a bismuth borate.", "electronic_dielectric_constant": 3.87, "static_dielectric_constant": 17.3, "mean_born_charges_e": {"Al": 2.66, "La": 3.95, "O": -2.41, "Y": 3.64}}, "notes_on_the_results": {"remarks": ["2 of the 6 melts showed Bragg peaks at first, and ended amorphous only when cooled again, faster.", "1 of the 6 melts ended with crystallites or stacked layers, and is left out."]}, "run_times": ["r²SCAN+rVV10 relaxation, perturbation theory with a field and Allen–Feldman sums in our DFT code (100 atoms): 704 s on 16 vCPUs (AMD EPYC)."]}